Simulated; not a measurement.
{"formula": "Mg5NpN5", "space_group": "C2/m", "property": "effective masses", "method": {"name": "r²SCAN without spin–orbit coupling or phonons, as the bare bands' conductivity masses, averaged over each edge's carriers at 300 K", "program": "The DFT code and BoltzTraP2 26.3.1", "known_error": "We have no test on magnets or on bands as narrow as its electrons', whose masses depend strongly on the functional, and whose real carriers often hop as small polarons."}, "notes": ["A carrier's mass is the harmonic mean over directions.", "The distance to the next band is the least at one k-point, among the states within 0.1 eV of the edge.", "The masses are averaged over magnetic domains.", "The moments are held in their order, which a real crystal may have lost at 300 K. Another order, even of nearly the same energy, can halve or double a heavy mass.", "In reality an actinide's 5f bands are much changed by spin–orbit coupling and by correlation, which are left out, so the figures for any edge that is made of them are only a rough guide.", "The remaining notes are on the crystal's structure and ground state.", "A partly filled 5f shell has several states in r²SCAN, and a calculation can end in one that is up to 0.1 eV per atom above the lowest, with another gap and another ranking of the magnetic orders.", "The ground state's moments on neptunium are the spins alone, without the orbital moments that spin–orbit coupling brings. The real moments on neptunium, and their order, may be quite different, or they may vanish.", "r²SCAN puts the filled 5f levels of neptunium too high and the empty ones too low, so the real gap may be much wider than r²SCAN's.", "With spin–orbit coupling a gap in r²SCAN is usually too narrow, so it needn't be nearer the real one than the gap without.", "r²SCAN can choose the wrong magnetic order, or give one to a crystal that really has none."], "caution": "Some of these results are doubtful; see the notes after them.", "values": {"electron_mass_mₑ": 3.5, "electron_masses_by_direction_mₑ": {"along b": 1.5, "at 9° from the normal to the ab plane": 9.7, "at 9° from a": 13}, "electron_density_of_states_mass_mₑ": 11, "effective_density_of_conduction_states_at_300_K_per_cm3": 8.7e+20, "distance_to_the_next_conduction_band_of_its_spin_eV": 0.0, "hole_mass_mₑ": 1.5, "hole_masses_by_direction_mₑ": {"at 17° from [101]": 1.4, "along b": 1.5, "at 11° from [10−1]": 1.9}, "hole_density_of_states_mass_mₑ": 2.4, "effective_density_of_valence_states_at_300_K_per_cm3": 9.2e+19, "distance_to_the_next_valence_band_of_its_spin_eV": 1.19}, "structure": {"cell": {"a": 10.067, "b": 4.451, "c": 6.254, "beta": 108.74}, "sites": [["Mg", "2a", 0, 0, 0], ["Mg", "4i", 0.312, 0, 0.1649], ["Mg", "4i", 0.3258, 0, 0.656], ["Np", "2c", 0, 0, 0.5], ["N", "2d", 0, 0.5, 0.5], ["N", "4i", 0.1535, 0, 0.3316], ["N", "4i", 0.1645, 0, 0.8252]], "relaxed_in": "r²SCAN", "starting_structure": "a calculated one from the Alexandria database"}, "ground_state": {"method": "r²SCAN", "program": "dft", "energy_above_hull_meV_per_atom": 44, "magnetic_order": "antiferromagnetic"}, "notes_on_the_results": {"notes": ["The gap of these bands, 0.61 eV, is well under HSE06's, 1.18, so their edges may be other states than the real ones, or have other shapes.", "The magnetic cell is twice as large as the crystal's primitive cell. That folds the bands, so the next band can be the same one, brought from another wavevector."]}, "run_times": {"this_property": ["r²SCAN single point with band energies, 6 runs (22 atoms, 160 k-points, spin-polarised): from 84 s (bands at 277 k-points) to 3.1 min (bands at 320 k-points) on 16 vCPUs (Intel Xeon), summing to 14 min.", "BoltzTraP2, band interpolation and Boltzmann transport (22 atoms, 14 bands, 625 irreducible k-points): 12 s on 4 vCPUs (Intel Xeon).", "Together these used 3.9 vCPU-hours."]}}